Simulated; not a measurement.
{"formula": "NaP", "space_group": "P2_12_12_1", "property": "self-trapping of a carrier as a small polaron", "of": {"carrier": "electron"}, "method": {"name": "r²SCAN supercell at one k-point, searched from several distortions in PBEsol, with the carrier's self-interaction avoided by taking its energy from an orbital of the distorted, neutral cell and its forces from a run with a twentieth of it, and corrected for the cell's size", "program": "VASP 6.6.1, with our DFT code for the permittivities, and pydefect 0.10.1 for the correction", "known_error": "In 34 cases in oxides and halides, of which only three were free holes, it agreed with measurement on whether a carrier traps itself."}, "notes": ["A starting distortion around a single atom was calculated for Na, and for no other element.", "The remaining notes are on the crystal's structure and ground state.", "The gap in r²SCAN is typically 20 to 30% too narrow, by our tests."], "caution": "Some of these results are doubtful; see the notes after them.", "values": {"trapping_energy_eV": 0.0}, "structure": {"cell": {"a": 5.605, "b": 6.02, "c": 10.084}, "sites": [["Na", "4a", 0.1149, 0.1125, 0.4185], ["Na", "4a", 0.1557, 0.3349, 0.7843], ["P", "4a", 0.1121, 0.5566, 0.5338], ["P", "4a", 0.1543, 0.1798, 0.1166]], "relaxed_in": "r²SCAN", "starting_structure": "a measured one from the Crystallography Open Database"}, "ground_state": {"method": "r²SCAN", "program": "our DFT code", "energy_above_hull_meV_per_atom": 0, "magnetic_order": "none"}, "notes_on_the_results": {"notes": ["The supercell has 64 atoms, and its images lie 11.7 Å apart. In that cell, at one mean-value k-point, away from Γ, VASP relaxed four starting distortions with PBEsol, and then with r²SCAN the two lowest that stayed localised and the likeliest that didn't. In r²SCAN, at that k-point, the undistorted cell's lowest empty orbital is 78% on P and 22% on Na, counting only what lies within spheres about the atoms, which would miss much of it if it is s-like. The electron's level is the energy of the lowest empty orbital of the distorted, neutral cell.", "A localised electron is only metastable, and costs 0.20 eV more than a free one at the conduction-band bottom. So the trapping energy is given as 0. Its level lies 0.73 eV below that edge, and the distortion costs 0.93 eV.", "The carrier is shared by two P that were already bonded, and hold 32% and 28% of its orbital. Their bond lengthens from 2.25 to 3.03 Å. The first P's 5 bonds to Na, of 2.97 to 3.08 Å, change by between −0.19 and +0.07 Å.", "These energies already include pydefect's correction for the cell's small size, mostly for the ions' polarisation beyond it. It lowers the electron's energy by 0.10 eV and deepens its level by 0.22 eV, but those parts depend on the supercell, and only the totals belong to the crystal. The correction uses a high-frequency permittivity of 5.9 to 9.0 by axis, and a static permittivity of 10.4 to 14.3 by axis.", "Another form of this crystal is 4 meV per atom lower, so this one may be unstable to a distortion that this supercell can't hold."]}, "run_times": {"this_property": ["Our DFT code, r²SCAN single point (16 atoms, 36 k-points): 12 s on 4 vCPUs (AMD EPYC).", "Our DFT code, r²SCAN DFPT Γ-point phonons, permittivity and Born charges with their ground state (16 atoms, 64 k-points, further k-points of its own for the field's response): 80 s on 16 vCPUs (AMD EPYC).", "pydefect, finite-size charge corrections, 5 runs: 2 to 5 s each on 4 vCPUs (AMD EPYC), summing to 19 s."]}}